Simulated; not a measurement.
{"formula": "ZrTiBi", "space_group": "Cmcm", "property": "optical response and colour of a metal", "method": {"name": "r²SCAN", "program": "dft", "known_error": "In our tests on 21 metals, its reflectance near 633 nm missed the measured one by 4 percentage points in the median, but by 19 to 28 in copper, TiN and AuAl₂, and in an earlier test by 38 in VN."}, "notes": ["The spectrum is that of independent particles, without local fields or spin–orbit coupling. The free electrons' damping isn't calculated, but taken as 0.1 eV. The transitions between bands are smeared by 0.1 eV, and their lifetimes, which would smooth peaks and dips, are left out.", "A reflectance is a flat surface's at normal incidence, and the colour is that of its mirror reflection in daylight. They and ε are means over polarisations. The film is free-standing and has that mean ε, and the sunlight is AM1.5G. The sphere is far smaller than the wavelength, and a value for a range is a mean over photon energy.", "These are the figures of the magnetic order that is given, and can change much with that order. The plasma energy and colour can be far off if the moments are false.", "The lowest plasmon is taken as the first energy at which ε₁ rises through zero with an ε₂ under 2, or under 5 if that zero is sharp. The strongest peak of energy loss can lie far higher. Over 8 eV ε₁ often grazes zero, so the plasmon can be many eV wide, and another zero could have counted. Its energy hasn't been tested against measurement.", "The remaining notes are on the crystal's structure and ground state.", "r²SCAN can give a metal moments that are too large, or that the real one lacks, and can choose the wrong order."], "caution": "The crystal's structure or ground state is in some doubt; see the notes after the results.", "values": {"unscreened_plasma_energy_of_free_electrons_eV": 2.59, "least_unscreened_plasma_energy_over_polarisations_eV": 2.11, "polarisation_of_plasmon_and_onset": "along b", "lowest_plasmon_eV": 17.15, "interband_onset_eV": null, "reflectance_percent": {"450 nm": 47, "550 nm": 50, "633 nm": 51, "650 nm": 52}, "permittivity_at_633_nm": {"ε1": 3.2, "ε2": 20}, "interband_ε2": {"0.5 eV": 58, "0.75 eV": 44, "1 eV": 29, "1.25 eV": 27, "1.5 eV": 27, "2 eV": 19, "3 eV": 17, "5 eV": 11}, "colour_CIELAB": {"L*": 76, "a*": 0, "b*": 2, "C*": 2}, "sunlight_absorbed_by_an_opaque_piece_percent": 46, "daylight_through_a_10_nm_film_percent": 24, "width_of_hyperbolic_range_eV": 0.0, "absorption_of_a_small_sphere_in_water_um2_per_um3": {"400 to 700 nm": 13, "700 to 1350 nm": 4.8}, "mean_interband_ε2_from_800_to_2500_nm": 35}, "structure": {"cell": {"a": 3.819, "b": 14.129, "c": 4.785}, "sites": [["Zr", "4c", 0, 0.076, 0.25], ["Ti", "4c", 0, 0.7411, 0.25], ["Bi", "4c", 0, 0.3966, 0.25]], "relaxed_in": "r²SCAN", "starting_structure": "a calculated one from the Alexandria database"}, "ground_state": {"method": "r²SCAN", "program": "dft", "energy_above_hull_meV_per_atom": 113, "magnetic_order": "ferromagnetic"}, "notes_on_the_results": {"notes": ["The free electrons' plasma energy is 2.59 eV (2.5 along a, 3.1 along b and 2.1 along c). The plasmon is given for light polarised along b, where the crystal conducts best. That polarisation's ε₁ first rises through zero at 1.19 eV, but with an ε₂ of 32 that is too damped to count as a plasmon. The lowest zero that is sharp, or has little loss, is the plasmon at 17.15 eV.", "For light polarised along b, the ε₂ of the transitions between bands is already over 1 at 0.3 eV, the lowest energy that is looked at, so no onset is given. A clear window, in which it stays under 1 just above the plasmon, is looked for only where the plasmon lies under 5 eV.", "At 633 nm, depending on the polarisation, it reflects 47% along a, 53% along b and 53% along c, a contrast of 6 points.", "The absorption of a small sphere of it in water has no strong, clear peak between 0.5 and 5 eV, but rises to 50 μm² per μm³ by 5 eV. The sphere's plasmon needs ε₁ near −3.5 and a small ε₂.", "From 0.37 eV to 1.19 eV, ε₁ is negative for one polarisation and positive for another, and that is the widest of several such stretches. But to count as hyperbolic it has to be larger in size than ε₂ in both, and no such range is 0.05 eV wide. Within that stretch it comes nearest at 0.88 eV, where ε is −5.3 + 30i along a, −11 + 47i along b and 13 + 33i along c.", "The remaining notes are on the crystal's structure and ground state.", "Another structure of this formula, one built by analogy with a form of ZrTiAs, in space group I4/mmm, lies 103 meV per atom below the crystal."]}, "run_times": {"this_property": ["r²SCAN single point with independent-particle optics (6 atoms, 960 k-points, 100 bands, k·p interpolation between the k-points, spin-polarised): 45 s on 16 vCPUs (AMD EPYC)."]}}